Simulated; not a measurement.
{"formula": "Ca2Fe2As2N", "space_group": "C2/m", "property": "orbital make-up of the electronic states", "method": {"name": "r²SCAN, with Löwdin's projections of the states", "program": "our DFT code", "known_error": "In our tests on 61 crystals, our DFT code and VASP agreed within 0.05 eV on a centre and 1 point on a share nine times in ten, but another choice of orbitals often changes a share by 10 to 60% of itself, and typically moves a centre by 0.1 eV, or by 0.3 for an early metal's d and 0.7 for a metal's p."}, "notes": ["Our DFT code projects the states on free atoms' orbitals, made orthogonal by Löwdin's method, and our own script averages over energy, so counts and shares are approximate.", "A shell's centre is the mean energy of the middle 80% of its filled states, over all its element's atoms, and its marks are the means around their 10% and 90% points. Its count includes its share of the bonds, so a formally empty shell has one too.", "What a shell has below the lowest energy that is counted, as in the 2s bands of N, O and F, is left out, so its count can be short.", "Energies are from the valence-band top, and states are counted down to −12 eV, or −17 for As 4s. A shell may have gaps between its marks, so its centre is a mean and needn't be a level. Weight in a distant band can pull a mark far out, and the centre too.", "The shares of the highest filled and the lowest empty state are means over any states that are degenerate with them. Those within 0.3 eV can differ, since a flatter band nearby can outweigh that state.", "The rest of the states lies in shells that aren't named, such as most elements' outer s, or in no orbital, as between the atoms. Most metals' empty p shells aren't projected on, so their neighbours' counts and shares take in part of that weight.", "The empty d shell of Ca is projected on for the shares, and not for the counts.", "The d shell of Ca is wide enough to take in part of the neighbours' states, so its weight in the filled states can be too high.", "The remaining notes are on the crystal's structure and ground state.", "r²SCAN's large moments can open a gap in a chalcogenide or pnictide of Fe, Co or Ni that is really a metal, as FeSe is, though a real gap may also be over twice as wide.", "r²SCAN can choose the wrong magnetic order, or give one to a crystal that really has none."], "caution": "The crystal's structure or ground state is in some doubt; see the notes after the results.", "values": {"filled_shells": {"Fe 3d": {"electrons_per_atom": 6.5, "centre_eV": -3.18, "lower_mark_eV": -5.1, "upper_mark_eV": -0.8}, "As 4s": {"electrons_per_atom": 1.7, "centre_eV": -11.15, "lower_mark_eV": -11.8, "upper_mark_eV": -7.7}, "As 4p": {"electrons_per_atom": 4.4, "centre_eV": -2.99, "lower_mark_eV": -4.9, "upper_mark_eV": -0.8}, "N 2p": {"electrons_per_atom": 4.5, "centre_eV": -3.87, "lower_mark_eV": -5.7, "upper_mark_eV": -1.5}}, "shares_within_0.3_eV_of_the_valence_band_top_percent": {"Fe 3d": 47, "As 4p": 31, "Ca 3d": 9, "N 2p": 7, "As 4s": 1, "the rest": 5}, "shares_within_0.3_eV_of_the_conduction_band_bottom_percent": {"Fe 3d": 54, "Ca 3d": 19, "As 4p": 13, "N 2p": 3, "the rest": 10}, "shares_of_the_highest_filled_state_percent": {"As 4p": 41, "Fe 3d": 36, "Ca 3d": 10, "N 2p": 9, "As 4s": 1, "the rest": 4}, "shares_of_the_lowest_empty_state_percent": {"Fe 3d": 52, "As 4p": 19, "Ca 3d": 18, "N 2p": 3, "the rest": 9}}, "structure": {"cell": {"a": 11.124, "b": 3.803, "c": 6.901, "beta": 121.65}, "sites": [["Ca", "4i", 0.4493, 0, 0.7137], ["Fe", "4i", 0.1835, 0, 0.0662], ["As", "4i", 0.1803, 0, 0.7079], ["N", "2a", 0, 0, 0]], "relaxed_in": "r²SCAN", "starting_structure": "a calculated one from the Alexandria database"}, "ground_state": {"method": "r²SCAN", "program": "our DFT code", "energy_above_hull_meV_per_atom": 0, "magnetic_order": "antiferromagnetic"}, "notes_on_the_results": {"notes": ["The remaining notes are on the crystal's structure and ground state.", "In its magnetic order, a distortion shifts atoms by up to 0.04 Å, which is averaged out in the structure that is given."]}, "run_times": {"this_property": ["Our DFT code, r²SCAN single point with density of states, 2 runs (28 atoms, 60 k-points, 384-point k-mesh for the density of states, spin-polarised): 2.5 to 2.7 min each on 16 vCPUs (AMD EPYC).", "Of these, the runs added for the analysis of the shells (methods run: r²SCAN) used 40 vCPU-minutes.", "Of these, the runs added for the analysis of the band edges (methods run: r²SCAN) used 43 vCPU-minutes.", "A calculation may also rest on runs that weren't added for it."]}}